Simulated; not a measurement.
{"formula": "KTl(HF2)2", "space_group": "I422", "property": "band gap", "method": {"name": "HSE06, without phonons or spin–orbit coupling, but for the values that name the coupling", "program": "dft", "known_error": "In our tests on ten halides of Tl or Pb, HSE06 without spin–orbit coupling missed the measured gap by 0.3 eV on average, either way."}, "notes": ["The change that spin–orbit coupling makes to the gap is from HSE06 made self-consistent with it.", "In our tests on five halides of Tl or Pb, HSE06's gap with the coupling was 0.4 to 1.0 eV narrower than the measured one.", "Coordinates of k are in the reciprocal axes of the conventional cell."], "values": {"band_gap_eV": 5.76, "gap_type": "indirect", "valence_top_at": "zone-boundary point k = (0, 0, 1)", "conduction_bottom_at": "zone-boundary point k = (0.5, 0.5, 0)", "least_direct_gap_eV": 6.48, "least_direct_gap_at": "zone-boundary point k = (0.5, 0.5, 0)", "band_gap_with_spin_orbit_eV": 5.47, "least_direct_gap_with_spin_orbit_eV": 5.8}, "structure": {"cell": {"a": 5.72, "c": 7.056}, "sites": [["K", "2a", 0, 0, 0], ["Tl", "2b", 0, 0, 0.5], ["H", "4d", 0, 0.5, 0.25], ["F", "8j", 0.3592, 0.8592, 0.25]], "relaxed_in": "r²SCAN", "starting_structure": "a calculated one from the Open Quantum Materials Database"}, "ground_state": {"method": "r²SCAN", "program": "dft", "energy_above_hull_meV_per_atom": 7, "band_gap_eV": 5.0, "band_gap_with_spin_orbit_eV": 4.7, "magnetic_order": "none"}, "run_times": {"this_property": ["HSE06 single point with band energies, 2 runs (8 atoms): 5 s (3×3×3 k-mesh, bands at 3 k-points) and 13 s (75 k-points, bands at 5 k-points) on 16 vCPUs.", "HSE06+SOC single point with band energies (8 atoms, 3×3×3 k-mesh, bands at 3 k-points): 34 s on 16 vCPUs (AMD EPYC).", "Together these used 14 vCPU-minutes."]}}